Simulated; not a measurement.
{"formula": "MoSeS", "space_group": "P-6m2", "property": "point defect", "of": {"defect": "Se vacancy"}, "method": {"name": "r²SCAN+rVV10 supercell at one k-point, searched from several starting structures in PBEsol, corrected for its size, and set against HSE06's band edges", "program": "VASP 6.6.1, with our DFT code for the band edges and the permittivity, and pydefect 0.10.1 for the correction", "known_error": "Seven anion vacancies' levels were 0.6 eV from measured ones on average; formation energies were 0.5 eV off for Schottky and Frenkel pairs, nearly all in halides, and a like calculation of neutral oxygen vacancies was 0.8 eV off."}, "notes": ["Charges from +2 to −2 were calculated, in a supercell of 54 atoms whose images lie 9.7 Å apart. There, at one mean-value k-point, away from Γ, VASP relaxed nine defect structures with PBEsol, and then, with r²SCAN+rVV10, the best at each charge that the defect held. A relaxation stops, often at its first step in the second functional, once it is predicted to gain under 4 meV more in the first or 8 meV in the second, and that gain is counted. One that runs out of steps may have up to 50 meV left. The size correction (after Kumagai and Oba) uses a static permittivity of 6.4 to 15.8 by axis."], "caution": "The crystal's structure or ground state is in some doubt; see the notes after the results.", "structure": {"cell": {"a": 3.237, "c": 12.766}, "sites": [["Mo", "1a", 0, 0, 0], ["Mo", "1d", "1/3", "2/3", 0.5], ["Se", "2g", 0, 0, 0.3683], ["S", "2h", "1/3", "2/3", 0.1204]], "relaxed_in": "r²SCAN+rVV10", "starting_structure": "a calculated one from the Alexandria database"}, "values": {"host_band_gap_eV": 0.99, "stable_charges": [0], "transition_levels": [], "formation_energy_with_fermi_level_at_valence_band_top_eV": {"0": 1.59, "-1": 2.83, "-2": 4.14}, "formation_energy_with_fermi_level_in_mid_gap_eV": 1.59, "growth_for_these_energies": {"favours_the_defect": "most", "chemical_potentials_from_elements_at_0_K_eV": {"Se": -1.13}, "in_equilibrium_with": ["the phases into which the crystal would decompose, in its place", "elemental Mo", "solid MoS₂ from the Materials Project", "solid Mo₃Se₄S₂ from our own calculations"]}, "opposite_growth": {"chemical_potentials_from_elements_at_0_K_eV": {"Se": 0.0}, "in_equilibrium_with": ["the phases into which the crystal would decompose, in its place", "elemental Se"], "adds_to_formation_energy_eV": 1.13}}, "ground_state": {"method": "r²SCAN+rVV10", "program": "our DFT code", "energy_above_hull_meV_per_atom": 13, "magnetic_order": "none"}, "notes_on_the_results": {"notes": ["Aligned by the mean electrostatic potential, HSE06's valence-band top lies 0.25 eV below r²SCAN+rVV10's, and its conduction-band bottom 0.06 eV above r²SCAN+rVV10's, whose gap is 0.67 eV with the supercell's settings. Unless it is said below, a deep level stays put while those edges move, so its depth changes by that edge's shift.", "The defect is neutral at every Fermi level, with no level in the gap. No negative state was found to be stable in the gap (though the crossing (0/−1) lies only 0.25 eV inside the conduction band).", "At a charge of 0, its 3 nearest Mo (at first 2.51 Å away) move about 0.05 Å inwards.", "These energies put the crystal 13 meV per atom above its competing phases of other formulas, which is within the functional's error, so it is taken as level with them, which narrows the chemical potentials' range or fixes them.", "The remaining notes are on the crystal's structure and ground state.", "At its size, the gap in r²SCAN+rVV10 is typically 20 to 40% too narrow, by our tests, and can be under half the real one."]}, "run_times": {"this_property": ["Our DFT code, r²SCAN single point, 2 runs (6 atoms): 5 s (98 k-points) and 7 s (432 k-points) on 4 vCPUs (AMD EPYC).", "Our DFT code, r²SCAN single point with band energies, 3 runs (6 atoms): from 6 s (300 k-points, bands at 13 k-points) to 13 s (300 k-points, bands at 124 k-points) on 4 vCPUs (AMD EPYC), summing to 30 s.", "Our DFT code, HSE06 single point with band energies (6 atoms, 243 k-points, bands at 2 k-points): 40 s on 16 vCPUs (AMD EPYC).", "Our DFT code, HSE06 single point (6 atoms, 243 k-points): 28 s on 16 vCPUs (AMD EPYC).", "Our DFT code, r²SCAN DFPT Γ-point phonons, permittivity and Born charges with their ground state (6 atoms, 300 k-points, further k-points of its own for the field's response): 24 s on 16 vCPUs (AMD EPYC).", "pydefect, finite-size charge corrections, 9 runs: 2 s each on 4 vCPUs, summing to 18 s.", "Its runs, timed or not, include those on the perfect crystal, and any on an element, but not those behind its hull of competing phases."]}}